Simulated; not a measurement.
{"formula": "BaLaCoO4", "space_group": "Cm", "property": "orbital make-up of the electronic states", "method": {"name": "r²SCAN+U (U = 2.3 eV on Co), with Löwdin's projections of the states", "program": "our DFT code", "known_error": "In our tests on eleven compounds of Cr to Ni, VASP's U, which acts on other orbitals than our DFT code's, gave the d states 1 to 9 points more of the valence edge, in one made the lowest empty state another band's, and moved the d states' centre up by up to 0.4 eV and the anion's p down by up to 0.6 in the five where those were compared, while another choice of orbitals often changes a share by 10 to 60% of itself."}, "notes": ["Our DFT code projects the states on free atoms' orbitals, made orthogonal by Löwdin's method, and our own script averages over energy, so counts and shares are approximate.", "A shell's centre is the mean energy of the middle 80% of its filled states, over all its element's atoms, and its marks are the means around their 10% and 90% points. Its count includes its share of the bonds, so a formally empty shell has one too.", "What a shell has below the lowest energy that is counted, as in the 2s bands of N, O and F, is left out, so its count can be short.", "Energies are from the Fermi level, and states are counted down to −12 eV, or −17 for Ba 5p. A shell may have gaps between its marks, so its centre is a mean and needn't be a level. Weight in a distant band can pull a mark far out, and the centre too.", "The U lowers the filled states of the shell that it acts on and raises the empty ones, so these figures depend on its size.", "Densities of states are of both spins, and are converged to about 5%, except beside narrow peaks and in dips. Those at the Fermi level are averaged over about 0.1 eV, so beside a steep edge they take in its tail.", "The rest of the states lies in shells that aren't named, such as most elements' outer s, or in no orbital, as between the atoms. Most metals' empty p shells aren't projected on, so their neighbours' counts and shares take in part of that weight.", "The empty d shell of Ba is projected on for the shares, and not for the counts.", "The d shells of Ba and La are wide enough to take in part of the neighbours' states, so their weight in the filled states and at the Fermi level can be too high.", "The f shell of La is empty in the free atom, so its count is mixed in from other states, and its weight in the filled states and at the Fermi level depends much on the projection.", "These states are calculated without spin–orbit coupling, which would split Ba 5p.", "The remaining notes are on the crystal's structure and ground state.", "r²SCAN+U can choose the wrong magnetic order, or give one to a crystal that really has none.", "With a U, an order of the d orbitals can distort a crystal far more than it really does."], "caution": "The crystal's structure or ground state is in some doubt; see the notes after the results.", "structure": {"cell": {"a": 5.547, "b": 5.532, "c": 6.973, "beta": 113.15}, "sites": [["Ba", "2a", 0, 0, 0], ["La", "2a", 0.2861, 0, 0.5625], ["Co", "2a", 0.6467, 0, 0.2872], ["O", "2a", 0.4727, 0, 0.9388], ["O", "2a", 0.7985, 0, 0.601], ["O", "4b", 0.4059, 0.2498, 0.3081]], "relaxed_in": "r²SCAN+U (U = 2.3 eV on Co)", "starting_structure": "a calculated one from the Alexandria database"}, "values": {"filled_shells": {"Ba 5p": {"electrons_per_atom": 5.8, "centre_eV": -11.03, "lower_mark_eV": -11.3, "upper_mark_eV": -9.2}, "La 5d": {"electrons_per_atom": 1.2, "centre_eV": -3.07, "lower_mark_eV": -5.7, "upper_mark_eV": -1.6}, "La 4f": {"electrons_per_atom": 0.2, "centre_eV": -2.31, "lower_mark_eV": -4.7, "upper_mark_eV": -1.2}, "Co 3d": {"electrons_per_atom": 7.0, "centre_eV": -3.71, "lower_mark_eV": -6.0, "upper_mark_eV": -1.0}, "O 2p": {"electrons_per_atom": 5.0, "centre_eV": -2.66, "lower_mark_eV": -5.2, "upper_mark_eV": -1.2}}, "states_at_the_fermi_level_per_eV_per_atom": 0.12, "mean_states_per_eV_per_atom_in_ranges_from_the_fermi_level": {"−1.5 to 0 eV": 0.53, "−0.3 to 0 eV": 0.11, "0 to 0.3 eV": 0.14, "0 to 1.5 eV": 0.09}, "shares_at_the_fermi_level_percent": {"O 2p": 63, "Co 3d": 28, "La 5d": 2, "Ba 5d": 2, "La 4f": 1, "the rest": 5}, "states_at_the_fermi_level_per_eV_per_atom_of_its_element": {"Ba 5d": 0.013, "La 5d": 0.013, "La 4f": 0.005, "Co 3d": 0.23, "O 2p": 0.13}}, "ground_state": {"method": "r²SCAN+U", "program": "our DFT code", "energy_above_hull_meV_per_atom": 54, "magnetic_order": "ferromagnetic", "kind_of_order_is_decided_in_this_method": false}, "notes_on_the_results": {"notes": ["Within 1.5 eV of the Fermi level the density of states, per eV and atom and averaged over about 0.1 eV, is highest (1.27) at −1.45 eV. Within 1.5 eV of the Fermi level it is lowest (0.033) at +1.30 eV.", "The remaining notes are on the crystal's structure and ground state.", "The crystal's structure is within 0.1 Å of space group I4mm.", "The crystal's relaxation began in space group I4mm with 7 atoms in the primitive cell, and didn't keep that symmetry.", "The crystal lies 54 meV per atom above another structure of this formula, one built by analogy with a form of BaLaGaO₄, in space group P2_12_12_1.", "The magnetic order is undecided, since the lowest states are too close to rank with confidence.", "The electrons with a U may settle in several states, and this is the lowest that a search found in this cell.", "The crystal comes out as a metal with its U, which suits insulators: a U favours moments, and an order of charges or orbitals that would open a gap can be missed."]}, "run_times": {"this_property": ["Our DFT code, r²SCAN+U single point with density of states, 2 runs (7 atoms, 600 k-points, 3,240-point k-mesh for the density of states, spin-polarised): 1.9 to 2.1 min each on 16 vCPUs (AMD EPYC).", "Of these, the runs added for the analysis of the shells (methods run: r²SCAN+U) used 34 vCPU-minutes.", "Of these, the runs added for the analysis of the Fermi level (methods run: r²SCAN+U) used 31 vCPU-minutes.", "A calculation may also rest on runs that weren't added for it."]}}